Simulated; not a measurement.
{"formula": "LiMgMoF6", "space_group": "P-31c", "property": "orbital make-up of the electronic states", "method": {"name": "r²SCAN+U (U = 2.7 eV on Mo), with Löwdin's projections of the states", "program": "our DFT code", "known_error": "In our tests on eleven compounds of Cr to Ni, VASP's U, which acts on other orbitals than our DFT code's, gave the d states 1 to 9 points more of the valence edge, in one made the lowest empty state another band's, and moved the d states' centre up by up to 0.4 eV and the anion's p down by up to 0.6 in the five where those were compared, while another choice of orbitals often changes a share by 10 to 60% of itself."}, "notes": ["Our DFT code projects the states on free atoms' orbitals, made orthogonal by Löwdin's method, and our own script averages over energy, so counts and shares are approximate.", "A shell's centre is the mean energy of the middle 80% of its filled states, over all its element's atoms, and its marks are the means around their 10% and 90% points. Its count includes its share of the bonds, so a formally empty shell has one too.", "What a shell has below the lowest energy that is counted, as in the 2s bands of N, O and F, is left out, so its count can be short.", "Energies are from the valence-band top, and states are counted down to −12 eV. A shell may have gaps between its marks, so its centre is a mean and needn't be a level. Weight in a distant band can pull a mark far out, and the centre too.", "The U lowers the filled states of the shell that it acts on and raises the empty ones, so these figures depend on its size.", "The shares of the highest filled and the lowest empty state are means over any states that are degenerate with them. Those within 0.3 eV can differ, since a flatter band nearby can outweigh that state.", "The rest of the states lies in shells that aren't named, such as most elements' outer s, or in no orbital, as between the atoms. Most metals' empty p shells aren't projected on, so their neighbours' counts and shares take in part of that weight.", "The remaining notes are on the crystal's structure and ground state.", "The gap in r²SCAN+U may be too narrow, but a U on Mo or W can also open a gap in a crystal that is really a metal.", "r²SCAN+U can choose the wrong magnetic order, or give one to a crystal that really has none."], "caution": "The crystal's structure or ground state is in some doubt; see the notes after the results.", "values": {"filled_shells": {"Mo 4d": {"electrons_per_atom": 3.8, "centre_eV": -2.27, "lower_mark_eV": -5.9, "upper_mark_eV": 0.0}, "F 2p": {"electrons_per_atom": 5.7, "centre_eV": -4.22, "lower_mark_eV": -5.7, "upper_mark_eV": -3.0}}, "shares_within_0.3_eV_of_the_valence_band_top_percent": {"Mo 4d": 69, "F 2p": 29, "the rest": 2}, "shares_within_0.3_eV_of_the_conduction_band_bottom_percent": {"Mo 4d": 88, "F 2p": 9, "the rest": 3}, "shares_of_the_highest_filled_state_percent": {"Mo 4d": 67, "F 2p": 31, "the rest": 2}, "shares_of_the_lowest_empty_state_percent": {"Mo 4d": 91, "F 2p": 7, "the rest": 1}}, "structure": {"cell": {"a": 5.101, "c": 8.901}, "sites": [["Li", "2c", "1/3", "2/3", 0.25], ["Mg", "2b", 0, 0, 0], ["Mo", "2d", "2/3", "1/3", 0.25], ["F", "12i", 0.0086, 0.3298, 0.127]], "relaxed_in": "r²SCAN+U (U = 2.7 eV on Mo)", "starting_structure": "a calculated one from the Alexandria database"}, "ground_state": {"method": "r²SCAN+U", "program": "our DFT code", "energy_above_hull_meV_per_atom": 20, "magnetic_order": "antiferromagnetic", "kind_of_order_is_decided_in_this_method": false}, "notes_on_the_results": {"notes": ["The remaining notes are on the crystal's structure and ground state.", "The crystal lies 20 meV per atom above another structure of this formula, one from our own calculations in space group P4_2nm.", "The magnetic order is undecided, since the lowest states are too close to rank with confidence.", "The gap depends on the order: in r²SCAN+U and on the same k-points, another state, with a net moment of 3.0 μB per formula unit, has a gap that is 0.09 eV narrower."]}, "run_times": {"this_property": ["Our DFT code, r²SCAN+U single point with density of states (36 atoms, 45 k-points, 539-point k-mesh for the density of states, spin-polarised): 3.4 min on 16 vCPUs (Intel Xeon)."]}}